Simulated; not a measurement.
{"formula": "TiCuSn", "space_group": "P6_3mc", "property": "magnetic ground state among collinear orders", "method": {"name": "r²SCAN", "program": "dft", "known_error": "On metals with no moment on V to Ni or in an f shell in our tests, it told rightly whether a magnet has a net moment or is an antiferromagnet in 4 of 7, gave moments to 7 of 18 that have no magnetic order, and made weak magnets' moments several times too large."}, "notes": ["The moments are spins alone, and a site's is that within a sphere whose radius is about 0.4 of its atom's shortest bond.", "The values with spin–orbit coupling rest on a further run, with no atom moved and the spins started along c. All the others leave it out."], "caution": "Some of these results are doubtful; see the notes after them.", "structure": {"cell": {"a": 4.367, "c": 6.1}, "sites": [["Ti", "2a", 0, 0, 0], ["Cu", "2b", "1/3", "2/3", 0.2004], ["Sn", "2b", "1/3", "2/3", 0.7567]], "relaxed_in": "r²SCAN", "starting_structure": "a calculated one from the Materials Project"}, "values": {"magnetic_order": "antiferromagnetic", "kind_of_order_is_decided_in_this_method": false, "net_moment_μB_per_formula_unit": 0.0, "site_moments_μB": {"Ti": [0.41, -0.41]}, "with_spin_orbit": {"sizes_of_spin_moments_μB": {"Ti": 0.43}}, "without_it_on_the_same_k_points": {"sizes_of_spin_moments_μB": {"Ti": 0.43}}, "list_of_orders": [{"order": "the ground state's order (spins opposed in all of the Ti–Ti pairs at 3.05 Å)", "energy_meV_per_magnetic_atom": -2.6}, {"order": "no moments", "energy_meV_per_magnetic_atom": 0}]}, "ground_state": {"method": "r²SCAN", "program": "dft", "energy_above_hull_meV_per_atom": 8}, "notes_on_the_results": {"notes": ["By their coarse meshes of k-points, the list's energies can be several meV off.", "The magnetic order is undecided, since the lowest states are too close to rank with confidence. The values are for one of them. Spins are opposed in all of the Ti–Ti pairs at 3.05 Å and in 2/3 at 4.37 Å. The spins form alternating (102) layers, 2.4 Å apart. Only some starts reach its moments, and DFT often gives such a metal moments that the real one lacks, so this one's may not be real.", "This is the lowest state found from eight collinear starts. The list's distances and energies, per Ti, are from rougher runs with fewer k-points, on the structure relaxed from parallel spins. With the full k-points, and relaxed only where that promised a gain, this state lies 2.2 meV per Ti below the state without moments."]}}